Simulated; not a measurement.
{"material": "amorphous SiO₂/largely crystalline HfO₂ with an oxide layer of 75% Sn and 25% Ag", "family": "dipole layers between amorphous silica and largely crystalline hafnia", "design": {"dopant": "Sn", "codopant": "Ag", "share": 25}, "added_cations_1e14_per_cm2": {"Ag": 1.81, "Sn": 5.44}, "method": "Learned potentials made this structure. NEP89 quenched the two films, and PET-MAD relaxed them, and then, with every mass set to 25 u, melted the middle of the stack at 5000 K, held it at 3200 K for 4.5 ps, cooled it to 1400 K in 9 ps and then to 100 K, and relaxed it. r²SCAN at 500 eV (PAW, Γ point, dipole correction) then relaxed it for up to 12 steps, towards 0.12 eV/Å. Atoms tagged 0 stayed where the potentials put them, and those tagged 2 moved as one body. The undoped stacks' and crystalline oxides' values were calculated beforehand in the DFT code, with the same PAW files. A threshold shift is the vacuum step of a blank, which is the same stack with a layer of HfO₂, less this stack's.", "check_against_measurements": "This method missed its check: for six elements, differences between mean shifts were 0.32 V off, where 0.25 was allowed and predicting no change gives 0.44. That supports a large change's direction, and not its size. The other quantities are unchecked. No measured shift was compared for Ag. No measured shift was compared for Sn.", "limits": "There is no silicon channel, gate metal or fixed charge, and the layer was put at the interface by hand. The potentials have no explicit long-range electrostatics. PET-MAD's energies favour large dipoles more than r²SCAN's do, so it probably exaggerates differences between layers. The slab's free faces can set its gap. The melt's height is fixed by an assumed volume for each oxide, which the added thickness mostly repeats.", "note": "This is one small glass. Its step scatters from glass to glass by 0.6 to 1.2 V, depending on the layer, so only the mean of many is a prediction. A state's shares are as the DFT code divides it among the atoms, and another division would give other shares.", "zero_of_the_shifts": "The blank only adds HfO₂ to HfO₂, which should shift nothing, yet its vacuum step lies 0.26 ± 0.05 V from that of the stack with no layer, for an unknown cause. So the zero of these shifts is unsure by about that much, and those from the blank were mostly more negative than the measured ones. This layer's mean shift is negative from the blank and positive from the stack with no layer, so the calculation doesn't show which way it moves a threshold.", "threshold_shift_of_all_cells_V": {"mean": -0.268, "standard_error": 0.071, "cells": 116, "mean_from_the_stack_with_no_layer": 0.018}, "r2SCAN": {"vacuum_step_hafnia_less_silica_eV": -1.441, "slab_gap_eV": 2.389, "highest_filled_state_shares": {"O": 0.45, "Si": 0.02, "Hf": 0.01, "Sn": 0.0, "Ag": 0.52}, "lowest_empty_state_shares": {"O": 0.58, "Si": 0.03, "Hf": 0.06, "Sn": 0.27, "Ag": 0.07}, "threshold_shift_V": 0.151, "largest_force_left_eV_per_angstrom": 0.121, "dopants": {"Ag": {"effective_coordination_number": 4.64, "oxygen_bond_angstrom": 2.394, "share_of_its_oxygens_on_Si": 0.38, "share_of_its_oxygens_on_Hf": 0.62}, "Sn": {"effective_coordination_number": 4.86, "oxygen_bond_angstrom": 2.015, "share_of_its_oxygens_on_Si": 0.29, "share_of_its_oxygens_on_Hf": 0.58}}, "Si_O_Si_bridges": 42, "oxygens_on_one_Si": 12, "O_O_bonds": 0}, "structure_from_the_learned_potentials": {"cell_angstrom": [10.5, 10.5, 29.0], "elements": "O O O Si O Si Si Si Si O O O Si O O Si O O Si O Si O O Si O Si O Si O Si O O O O O Si O O Si O Si O O O O O O Si O O O O O O O Si O Si Si Si Si O Si O O O O O Si O O O O Hf O Hf Hf O O O O O O O O O Hf Hf O O O Hf O Hf O O O O Hf O Hf O O O Hf O Hf Hf O O O O Hf Hf Hf O Hf Hf O Hf O O O Hf Hf Hf O O O Hf O Hf O O O O O O O O Hf O O O O Sn O Sn O O O O Ag Sn O Ag Sn O O Sn O O O O Sn", "tags": "101001111001011111000011000010001111110101010010000100011110101101010100221221221222211121211122222122112111212212211112111122121221112121111222111111111111111111111", "positions_angstrom": [[2.989, 5.336, 10.187], [8.64, 5.703, 7.684], [2.333, 9.806, 9.193], [5.654, 4.928, 6.874], [6.681, 10.021, 8.984], [6.026, 0.97, 9.252], [0.337, 3.718, 13.288], [4.352, 5.178, 11.009], [1.683, 4.857, 9.378], [6.353, 4.644, 8.321], [8.553, 8.902, 7.566], [9.702, 4.62, 12.542], [1.719, 0.686, 8.665], [1.414, 10.429, 14.818], [7.395, 5.849, 12.359], [8.524, 1.002, 10.696], [4.748, 1.129, 10.256], [9.618, 2.091, 10.338], [2.967, 1.622, 6.096], [2.766, 3.223, 5.785], [8.082, 9.222, 9.063], [2.188, 3.916, 8.154], [8.274, 4.572, 10.147], [0.582, 2.495, 10.799], [8.873, 7.211, 5.537], [7.969, 4.474, 8.531], [9.904, 9.843, 5.525], [2.728, 4.519, 6.738], [1.723, 4.504, 13.314], [0.227, 0.651, 6.066], [0.451, 7.987, 6.906], [4.494, 1.259, 5.602], [5.729, 1.54, 12.707], [9.035, 10.096, 10.019], [7.222, 1.713, 10.043], [3.165, 8.443, 9.408], [1.6, 1.579, 9.987], [7.46, 7.844, 9.746], [8.563, 2.838, 6.143], [4.724, 3.618, 11.253], [8.208, 5.837, 6.113], [8.25, 0.782, 12.27], [2.876, 1.287, 7.69], [3.228, 1.735, 12.417], [8.455, 3.114, 7.757], [5.592, 3.574, 6.009], [7.566, 5.856, 15.431], [9.53, 8.482, 6.352], [0.432, 0.506, 7.681], [6.58, 5.996, 6.066], [1.726, 0.815, 5.404], [2.813, 8.037, 10.958], [4.114, 5.325, 7.0], [0.811, 6.047, 8.693], [7.326, 1.817, 5.728], [8.25, 4.574, 11.792], [5.704, 8.29, 11.742], [4.617, 2.018, 11.628], [5.907, 7.674, 10.258], [1.43, 6.865, 7.441], [7.29, 1.814, 13.117], [1.761, 5.754, 6.29], [7.44, 6.746, 16.791], [0.768, 4.033, 10.383], [8.563, 4.352, 5.457], [4.174, 5.909, 12.511], [5.712, 1.647, 7.841], [4.786, 8.376, 9.288], [5.797, 2.002, 6.27], [0.599, 2.365, 12.408], [2.737, 7.598, 8.071], [9.898, 2.016, 5.762], [8.289, 3.132, 21.783], [9.762, 10.132, 23.167], [2.329, 7.326, 13.908], [9.764, 3.132, 23.168], [1.925, 8.381, 22.064], [4.51, 0.683, 15.703], [0.558, 4.88, 23.535], [3.038, 6.631, 21.78], [6.257, 6.302, 17.733], [5.759, 6.633, 21.586], [8.617, 1.383, 23.596], [3.366, 4.882, 23.594], [8.287, 6.635, 21.784], [4.067, 9.675, 13.778], [0.526, 2.039, 16.253], [3.119, 8.475, 18.281], [0.558, 8.382, 23.538], [2.07, 10.374, 17.982], [5.758, 10.132, 21.587], [5.907, 9.986, 19.441], [6.782, 4.876, 19.997], [0.157, 7.049, 18.874], [0.512, 3.131, 21.58], [5.806, 1.381, 23.543], [3.04, 3.132, 21.779], [8.618, 8.384, 23.596], [4.512, 3.13, 23.17], [7.08, 8.313, 16.262], [7.175, 1.383, 22.071], [3.365, 1.382, 23.593], [1.818, 2.724, 17.87], [1.582, 8.361, 19.836], [7.177, 4.883, 22.07], [3.288, 8.479, 16.157], [5.426, 6.497, 19.542], [0.67, 10.291, 19.508], [0.509, 10.13, 21.581], [2.455, 2.144, 15.614], [0.51, 6.632, 21.581], [8.618, 4.884, 23.595], [3.572, 1.33, 17.503], [7.173, 8.383, 22.073], [1.927, 4.88, 22.064], [1.737, 1.478, 20.03], [2.955, 4.707, 18.0], [5.08, 9.178, 15.658], [6.97, 2.964, 17.814], [4.509, 10.131, 23.171], [4.242, 4.69, 19.686], [9.773, 1.306, 19.61], [1.116, 5.038, 19.233], [5.67, 3.184, 19.395], [1.926, 1.382, 22.064], [9.763, 6.632, 23.167], [9.784, 8.95, 18.821], [5.807, 4.881, 23.54], [7.386, 10.356, 17.901], [4.51, 6.63, 23.17], [5.761, 3.131, 21.586], [8.872, 9.174, 16.997], [7.504, 1.72, 14.685], [9.983, 8.538, 15.486], [3.365, 8.382, 23.592], [6.922, 8.308, 19.941], [0.557, 1.383, 23.535], [4.415, 8.447, 19.8], [3.686, 6.574, 18.232], [5.205, 7.534, 14.352], [0.509, 2.988, 19.417], [3.037, 10.132, 21.78], [8.286, 10.133, 21.783], [5.805, 8.382, 23.545], [4.594, 1.281, 19.207], [3.923, 8.049, 12.609], [4.778, 9.684, 17.669], [8.292, 1.604, 18.278], [10.392, 3.176, 14.768], [1.24, 7.544, 17.391], [9.824, 3.046, 17.724], [8.889, 6.947, 17.58], [8.288, 3.721, 15.724], [6.235, 5.914, 13.913], [7.535, 3.292, 12.46], [5.729, 2.795, 15.65], [1.423, 8.481, 15.351], [4.337, 3.258, 17.591], [4.885, 4.683, 14.685], [3.04, 5.424, 14.374], [5.495, 6.078, 10.323], [7.003, 1.402, 19.972], [2.384, 5.181, 16.183], [9.739, 0.568, 16.895], [3.065, 0.884, 14.176]]}, "structure_after_r2SCAN": {"cell_angstrom": [10.5, 10.5, 29.0], "elements": "O O O Si O Si Si Si Si O O O Si O O Si O O Si O Si O O Si O Si O Si O Si O O O O O Si O O Si O Si O O O O O O Si O O O O O O O Si O Si Si Si Si O Si O O O O O Si O O O O Hf O Hf Hf O O O O O O O O O Hf Hf O O O Hf O Hf O O O O Hf O Hf O O O Hf O Hf Hf O O O O Hf Hf Hf O Hf Hf O Hf O O O Hf Hf Hf O O O Hf O Hf O O O O O O O O Hf O O O O Sn O Sn O O O O Ag Sn O Ag Sn O O Sn O O O O Sn", "tags": "101001111001011111000011000010001111110101010010000100011110101101010100221221221222211121211122222122112111212212211112111122121221112121111222111111111111111111111", "positions_angstrom": [[2.982, 5.352, 10.191], [8.64, 5.703, 7.684], [2.308, 9.801, 9.176], [5.654, 4.928, 6.874], [6.681, 10.021, 8.984], [6.05, 0.984, 9.249], [0.361, 4.018, 13.11], [4.392, 5.262, 10.935], [1.693, 4.866, 9.37], [6.353, 4.644, 8.321], [8.553, 8.902, 7.566], [9.8, 4.958, 12.32], [1.719, 0.686, 8.665], [1.487, 10.218, 13.92], [7.319, 5.848, 12.24], [8.55, 0.986, 10.691], [4.79, 1.175, 10.269], [9.65, 2.062, 10.334], [2.967, 1.622, 6.096], [2.766, 3.223, 5.785], [8.082, 9.222, 9.063], [2.188, 3.916, 8.154], [8.288, 4.56, 10.117], [0.595, 2.498, 10.802], [8.873, 7.211, 5.537], [7.969, 4.474, 8.531], [9.904, 9.843, 5.525], [2.728, 4.519, 6.738], [1.833, 4.63, 13.101], [0.227, 0.651, 6.066], [0.451, 7.987, 6.906], [4.494, 1.259, 5.602], [5.835, 1.766, 12.655], [9.043, 10.08, 10.016], [7.26, 1.714, 10.029], [3.171, 8.466, 9.375], [1.612, 1.555, 10.014], [7.472, 7.84, 9.711], [8.563, 2.838, 6.143], [4.874, 3.732, 11.125], [8.208, 5.837, 6.113], [8.265, 0.762, 12.262], [2.876, 1.287, 7.69], [3.301, 2.028, 12.358], [8.455, 3.114, 7.757], [5.592, 3.574, 6.009], [7.634, 6.221, 15.213], [9.53, 8.482, 6.352], [0.432, 0.506, 7.681], [6.58, 5.996, 6.066], [1.726, 0.815, 5.404], [2.842, 8.065, 10.923], [4.114, 5.325, 7.0], [0.811, 6.047, 8.693], [7.326, 1.817, 5.728], [8.309, 4.665, 11.74], [5.75, 8.31, 11.689], [4.707, 2.168, 11.572], [5.912, 7.73, 10.186], [1.43, 6.865, 7.441], [7.4, 1.87, 13.106], [1.761, 5.754, 6.29], [7.506, 7.144, 16.556], [0.774, 4.017, 10.337], [8.563, 4.352, 5.457], [4.271, 6.01, 12.43], [5.712, 1.647, 7.841], [4.787, 8.468, 9.244], [5.797, 2.002, 6.27], [0.548, 2.534, 12.423], [2.737, 7.598, 8.071], [9.898, 2.016, 5.762], [8.249, 3.512, 21.56], [9.723, 10.511, 22.944], [2.394, 7.406, 13.764], [9.724, 3.511, 22.944], [1.885, 8.761, 21.841], [4.364, 0.966, 15.554], [0.518, 5.259, 23.312], [2.998, 7.011, 21.556], [6.316, 6.713, 17.494], [5.719, 7.013, 21.362], [8.577, 1.762, 23.373], [3.326, 5.261, 23.37], [8.247, 7.014, 21.56], [4.272, 9.94, 13.545], [0.355, 2.659, 16.132], [3.119, 8.804, 18.046], [0.518, 8.762, 23.315], [2.1, 10.687, 17.802], [5.718, 10.511, 21.363], [5.876, 10.33, 19.202], [6.774, 5.231, 19.754], [0.122, 7.428, 18.634], [0.472, 3.51, 21.356], [5.767, 1.761, 23.319], [3.001, 3.511, 21.556], [8.578, 8.763, 23.373], [4.472, 3.51, 22.946], [7.16, 8.695, 15.987], [7.136, 1.762, 21.848], [3.325, 1.762, 23.37], [1.721, 3.126, 17.663], [1.546, 8.722, 19.609], [7.137, 5.262, 21.846], [3.253, 8.871, 15.921], [5.462, 6.891, 19.296], [0.686, 10.657, 19.293], [0.469, 10.51, 21.357], [2.126, 2.112, 15.404], [0.47, 7.012, 21.358], [8.579, 5.264, 23.372], [3.426, 1.743, 17.283], [7.134, 8.762, 21.85], [1.888, 5.259, 21.841], [1.719, 1.868, 19.798], [2.912, 5.13, 17.851], [5.118, 9.471, 15.459], [6.882, 3.32, 17.566], [4.469, 10.511, 22.947], [4.225, 5.083, 19.493], [9.761, 1.66, 19.362], [1.13, 5.419, 19.093], [5.604, 3.558, 19.164], [1.886, 1.762, 21.84], [9.723, 7.012, 22.944], [9.854, 9.376, 18.443], [5.767, 5.26, 23.317], [7.398, 10.743, 17.71], [4.47, 7.01, 22.947], [5.722, 3.51, 21.362], [8.896, 9.664, 16.679], [7.544, 1.695, 14.679], [10.041, 8.863, 15.313], [3.325, 8.761, 23.368], [6.908, 8.661, 19.714], [0.518, 1.762, 23.312], [4.372, 8.802, 19.61], [3.775, 6.926, 17.933], [5.157, 7.709, 14.294], [0.463, 3.386, 19.256], [2.997, 10.511, 21.557], [8.246, 10.512, 21.56], [5.766, 8.761, 23.322], [4.572, 1.577, 18.907], [3.95, 8.218, 12.547], [4.893, 9.82, 17.442], [8.232, 2.01, 18.108], [10.285, 3.756, 14.614], [1.296, 7.757, 17.174], [9.682, 3.569, 17.665], [8.928, 7.309, 17.369], [8.146, 4.035, 15.59], [6.216, 6.131, 13.79], [7.862, 3.328, 12.532], [5.713, 2.9, 15.412], [1.442, 8.62, 15.084], [4.227, 3.631, 17.413], [4.941, 4.865, 14.641], [3.097, 5.543, 14.226], [5.472, 6.161, 10.176], [6.958, 1.807, 19.754], [2.299, 5.344, 15.98], [9.724, 1.074, 16.607], [2.973, 0.965, 13.962]]}, "run_times": ["melt and quench of 2 cells with the learned potential PET-MAD, 64 runs (165 atoms): 2,189 to 5,012 s each on 4 vCPUs (AMD EPYC, Intel Xeon).", "r²SCAN relaxation, 127 runs (165 atoms): 136 to 1,533 s each on 16 vCPUs (AMD EPYC, Intel Xeon).", "HSE06 single point, 4 runs (165 atoms): 758 to 1,166 s each on 16 vCPUs (Intel Xeon)."]}